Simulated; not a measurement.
{"formula": "AgAlTe2", "space_group": "I-42d", "property": "point defect", "of": {"defect": "I on Te's site"}, "method": {"name": "r²SCAN+rVV10 supercell at one k-point, searched from several starting structures in PBEsol, corrected for its size, and set against HSE06's band edges", "program": "VASP 6.6.1, with our DFT code for the band edges and the permittivity, and pydefect 0.10.1 for the correction", "known_error": "Twenty donors' levels were 0.15 eV from measured ones on average, but the seven deeper than 0.1 eV were 0.4 off and the worst 1.4; formation energies were 0.5 eV off for Schottky and Frenkel pairs, nearly all in halides, and a like calculation of neutral oxygen vacancies was 0.8 eV off."}, "notes": ["Charges from +1 to −1 were calculated, in a supercell of 48 atoms whose images lie 11.7 Å apart. There, at one mean-value k-point, away from Γ, VASP relaxed nine defect structures with PBEsol, and then, with r²SCAN+rVV10, the best at each charge that the defect held. A relaxation stops, often at its first step in the second functional, once it is predicted to gain under 4 meV more in the first or 8 meV in the second, and that gain is counted. One that runs out of steps may have up to 50 meV left. The size correction (after Kumagai and Oba) uses a static permittivity of 9.3 to 9.4 by axis.", "I₂ is taken as no richer than at 1000 K and 1 bar, and all else is at 0 K.", "The remaining notes are on the crystal's structure and ground state.", "r²SCAN+rVV10 puts Cu's and Ag's filled d levels too high, so such a compound's gap is typically 0.6 to 1.1 eV too narrow, and can close.", "With spin–orbit coupling a gap in r²SCAN+rVV10 is usually too narrow, so it needn't be nearer the real one than the gap without."], "caution": "Some of these results are doubtful; see the notes after them.", "values": {"host_band_gap_eV": 2.12, "stable_charges": [1, 0, -1], "transition_levels": [{"charges": "+1/0", "above_valence_band_eV": 1.57, "below_conduction_band_eV": 0.54}, {"charges": "0/-1", "above_valence_band_eV": 1.78, "below_conduction_band_eV": 0.33}], "formation_energy_with_fermi_level_at_valence_band_top_eV": {"+1": 0.27, "0": 1.84, "-1": 3.63}, "formation_energy_with_fermi_level_in_mid_gap_eV": 1.33, "growth_for_these_energies": {"favours_the_defect": "most", "chemical_potentials_from_elements_at_0_K_eV": {"I": -1.06, "Te": -0.56}, "in_equilibrium_with": ["elemental Ag", "I₂ gas at 1000 K and 1 bar", "solid Al₂Te₃ from the Materials Project"]}, "unpaired_electrons": {"+1": 0, "0": 1, "-1": 0}, "capture_of_a_carrier": {"charge_before": 0, "captures": "hole", "zero_phonon_line_eV": 1.57, "relaxation_energy_eV": 0.58, "mean_phonon_energy_meV": null, "huang_rhys_factor": null, "classical_barrier_to_nonradiative_capture_eV": null, "emission_peak_if_radiative_eV": 0.99, "emission_width_at_300_K_eV": 0.41}}, "structure": {"cell": {"a": 6.344, "c": 12.019}, "sites": [["Ag", "4a", 0, 0, 0], ["Al", "4b", 0, 0, 0.5], ["Te", "8d", 0.2706, 0.25, 0.125]], "relaxed_in": "r²SCAN+rVV10", "starting_structure": "a measured one from the Crystallography Open Database"}, "ground_state": {"method": "r²SCAN+rVV10", "program": "our DFT code", "energy_above_hull_meV_per_atom": 0, "magnetic_order": "none"}, "notes_on_the_results": {"notes": ["Aligned by the mean electrostatic potential, HSE06's valence-band top lies 0.31 eV below r²SCAN+rVV10's, and its conduction-band bottom 0.10 eV above r²SCAN+rVV10's, whose gap is 1.70 eV with the supercell's settings. These values leave out spin–orbit coupling, which narrows the ground state's gap by 0.16 eV. Unless it is said below, a deep level stays put while those edges move, so its depth changes by that edge's shift.", "At a charge of +1, it has 2 Al at 2.77 Å and 2 Ag at 3.07 to 3.11 Å, where Te had 2 Al at 2.62 Å and 2 Ag at 2.78 Å. At a charge of 0, with one unpaired electron, it has 1 Al at 2.60 Å and 2 Ag at 2.93 to 2.98 Å, where Te had 2 Al at 2.62 Å and 2 Ag at 2.78 Å, and one Al atom has moved 1.8 Å away from the defect's site. At a charge of −1, it has 1 Al at 2.61 Å and 2 Ag at 2.92 to 2.99 Å, where Te had 2 Al at 2.62 Å and 2 Ag at 2.78 Å, and one Al atom has moved 2.1 Å away from the defect's site.", "At a charge of 0 the defect can capture a hole from the valence-band top, which frees 1.57 eV. The atoms then rearrange, by 12.0 amu^½ Å in mass-weighted distance, and give 0.58 eV to phonons, so the emission peaks at 0.99 eV. An atom moves by 1.5 Å or more, so that distance is too long if a like site lies nearer. By the forces that set off that motion, the phonons' mean energy is 11 meV, and so the Huang–Rhys factor is 51. That makes the band 0.19 eV wide at half its height in the cold, and 0.41 eV at 300 K. The two states' parabolas cross 0.42 eV up, which is the classical barrier to capture without light. Any error in HSE06's gap passes into these energies. One pair of parabolas doesn't describe so long a move, so the phonons' energy, the Huang–Rhys factor and the barrier can't be trusted. In our tests in GaN, this method's emission peaks were 0.15 to 0.9 eV too low.", "The charge 0 is stable by only 0.11 eV, which is within this method's error, so it may not be stable at all. Only the nearest neighbours are listed, so longer bonds may be left out."]}, "run_times": {"this_property": ["Our DFT code, r²SCAN single point, 2 runs (8 atoms): 4 s (36 k-points) and 7 s (147 k-points) on 4 vCPUs (AMD EPYC).", "Our DFT code, r²SCAN single point with band energies, 3 runs (8 atoms): from 6 s (36 k-points, bands at 3 k-points) to 15 s (36 k-points, bands at 49 k-points) on 4 vCPUs (AMD EPYC), summing to 27 s.", "Our DFT code, HSE06 single point with band energies (8 atoms, 75 k-points, bands at 4 k-points): 1.8 min on 16 vCPUs (AMD EPYC).", "Our DFT code, r²SCAN DFPT Γ-point phonons, permittivity and Born charges with their ground state (8 atoms, 75 k-points, 6×6×6 k-mesh for the density and further k-points of its own for the field's response): 60 s on 16 vCPUs (AMD EPYC).", "pydefect, finite-size charge corrections, 17 runs: 2 s each on 4 vCPUs (Intel Xeon), summing to 34 s.", "Its runs, timed or not, include those on the perfect crystal, and any on an element, but not those behind its hull of competing phases."]}}